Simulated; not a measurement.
{"formula": "MoO3", "space_group": "R3c", "property": "electric field gradients and quadrupole couplings", "method": {"name": "r²SCAN", "program": "dft", "known_error": "In our tests on 74 crystals, 83 quadrupole couplings of various elements lay typically 10% from the measured ones, and within 25% four times in five, though small ones can be far off."}, "notes": ["The gradients are for atoms at rest. Vzz is the tensor's principal value of largest size. A coupling is the size of eQVzz/h, for the isotope's tabulated quadrupole moment Q (Stone, IAEA, INDC(NDS)-0833, 2021).", "The remaining notes are on the crystal's structure and ground state.", "The gap in r²SCAN is typically 20 to 30% too narrow, by our tests."], "caution": "The crystal's structure or ground state is in some doubt; see the notes after the results.", "values": {"sites": {"Mo": {"Vzz_1e21_V_per_m2": 5.15, "asymmetry": 0.01, "isotope": "95Mo", "quadrupole_coupling_size_MHz": 2.74, "highest_NQR_line_MHz": 0.822}, "O": {"Vzz_1e21_V_per_m2": 3.25, "asymmetry": 0.63, "Vzz_axis": "at 26° to its shortest bond (to Mo)", "isotope": "17O", "quadrupole_coupling_size_MHz": 2.01, "highest_NQR_line_MHz": 0.566}}}, "structure": {"cell": {"a": 5.266, "c": 13.459}, "sites": [["Mo", "6a", 0, 0, 0], ["O", "18b", 0.0002, 0.4286, 0.2747]], "relaxed_in": "r²SCAN", "starting_structure": "a calculated one from the Alexandria database"}, "ground_state": {"method": "r²SCAN", "program": "dft", "energy_above_hull_meV_per_atom": 14, "magnetic_order": "none"}, "notes_on_the_results": {"notes": ["By Löwdin's projections, O's p orbital along the axis of Vzz holds 1.54 electrons, and the two across it 1.61 each on average. These counts move charge from anions to cations, so they compare only between sites with like neighbours, and to about 0.03 electron. In our tests an imbalance of under 0.2 electron followed the gradient poorly.", "The remaining notes are on the crystal's structure and ground state.", "The crystal's relaxation began in space group Cc with 8 atoms in the primitive cell, and ended within 0.03 Å of the higher symmetry of space group R3c.", "The crystal lies 14 meV per atom above another structure of this formula, one from the Materials Project in space group P2_1/c."]}, "run_times": {"this_property": ["r²SCAN single point with electric field gradients (8 atoms, 7×7×7 k-mesh): 11 s on 4 vCPUs (AMD EPYC).", "r²SCAN single point (8 atoms, 7×7×7 k-mesh): 13 s on 4 vCPUs (AMD EPYC).", "Together these used 96 vCPU-seconds."]}}